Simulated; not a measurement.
{"formula": "Cs2Cu2NpTe4", "space_group": "C2/m", "property": "relaxed structure and formation energy", "method": {"name": "r²SCAN+rVV10", "program": "dft", "known_error": "On compounds of Pa to Cm in our tests, with or without rVV10, it missed over 50 measured formation enthalpies by 0.07 to 0.08 eV per atom and 147 volumes by 2.2% on average. Its competing phases and elements may have used any of our builds."}, "notes": ["A learned potential took the relaxation's first steps, and DFT finished it. No distortion of lower symmetry was looked for, except any that an order of spins or orbitals brings, so the crystal may be unstable against one.", "The values with spin–orbit coupling rest on a further run, with no atom moved and the spins started along c. All the others leave it out. With Pa to Cm we haven't tested the coupling's effect on the formation energy against measurement, and it can differ much between functionals and between programs.", "In our tests the cohesive energies of 22 transition metals missed by 0.4 eV per atom on average, and a compound carries its elements' errors in proportion.", "In our tests the cohesive energies of Th to Cm missed by up to 1 eV per atom.", "A label such as Te1 counts that element's sites, in the structure's order.", "The formation energy is relative to bcc Cs, fcc Cu, α-Np and trigonal Te.", "Our list of phases has no other structure of this formula, so none was compared.", "A partly filled 5f shell has several states in r²SCAN, and a calculation can end in one that is up to 0.1 eV per atom above the lowest, with another gap and another ranking of the magnetic orders.", "The moments on neptunium are the spins alone, without the orbital moment, which opposes the spin and is usually as large or larger. The real moments on neptunium, and their order, may be quite different, or they may vanish.", "Neptunium has no stable isotope, so this crystal is radioactive.", "Its gap is called direct or indirect in the zone of the magnetic cell, which is 4 times as large as the crystal's primitive cell and folds its bands.", "r²SCAN+rVV10 can choose the wrong magnetic order, or give one to a crystal that really has none."], "caution": "Some of these results are doubtful; see the notes after them.", "values": {"formation_energy_eV_per_atom": -0.935, "energy_above_hull_meV_per_atom": 0, "cohesive_energy_eV_per_atom": 3.68, "band_gap_eV": 0.26, "gap_is_direct": true, "least_direct_gap_eV": 0.26, "density_g_per_cm3": 6.39, "volume_Å3_per_atom": 32.91, "magnetic_order": "antiferromagnetic", "kind_of_order_is_decided_in_this_method": true, "net_moment_μB_per_formula_unit": 0.0, "formation_energy_with_spin_orbit_eV_per_atom": -0.923, "band_gap_with_spin_orbit_eV": 0.26, "dimensions_of_bonding": 3, "is_polar": false, "nearest_neighbours_Å": {"Cu–Te": 2.62, "Np–Te": 3.03, "Cs–Te": 3.73}, "neighbours": {"Cs": "7 Te at 3.73 to 3.95 Å", "Cu": "4 Te (1 at 2.62, 2 at 2.65 and 1 at 2.68 Å) and 2 Cu at 3.13 Å [CuTe₄ tetrahedron]", "Np": "6 Te (2 at 3.03 and 4 at 3.08 Å) [NpTe₆ octahedron]", "Te1": "3 Cu (2 at 2.65 and 1 at 2.68 Å), 1 Np at 3.03 Å and 3 Cs (2 at 3.73 and 1 at 3.95 Å)", "Te2": "1 Cu at 2.62 Å, 2 Np at 3.08 Å and 4 Cs (2 at 3.75 and 2 at 3.91 Å)"}, "shortest_distances_of_other_pairs_Å": {"Cu–Np": 3.63}, "lowest_mixture_of_other_formulas": [{"formula": "CsCu2Te2", "space_group": "I4/mmm", "share_of_atoms": 0.556, "formation_energy_eV_per_atom": -0.524, "structure_is_from": "OQMD"}, {"formula": "CsNpTe2", "space_group": "P6_3/mmc", "share_of_atoms": 0.444, "formation_energy_eV_per_atom": -1.447, "structure_is_from": "Alexandria"}], "energy_above_that_mixture_meV_per_atom": 0}, "structure": {"cell": {"a": 15.966, "b": 4.395, "c": 8.886, "beta": 108.2}, "sites": [["Cs", "4i", 0.1378, 0, 0.5578], ["Cu", "4i", 0.3218, 0, 0.0144], ["Np", "2a", 0, 0, 0], ["Te", "4i", 0.1979, 0, 0.1594], ["Te", "4i", 0.4778, 0, 0.2271]], "relaxed_in": "r²SCAN+rVV10", "before_relaxation": {"source": "a calculated one from the Alexandria database", "space_group": "C2/m", "cell": {"a": 16.181, "b": 4.46, "c": 8.967, "beta": 107.87}, "sites": [["Cs", "4i", 0.1384, 0, 0.5649], ["Cu", "4i", 0.3265, 0, 0.0172], ["Np", "2a", 0, 0, 0], ["Te", "4i", 0.1972, 0, 0.1544], ["Te", "4i", 0.4815, 0, 0.2261]]}}, "notes_on_the_results": {"notes": ["The hull is built from a list of measured and predicted phases of these elements, in the same method. Most of those were relaxed by a learned potential and then loosely by DFT, which in a few left the potential's cell as it was. Where a further search of such a phase's structure and magnetic order ended lower and lowers the hull, that result counts.", "Through its 4 Te, Cu shares edges with 2 Cu and 2 Np, and corners with 2 Cu (Cu–Te–Cu 112°) and 1 Np. Through its 6 Te, Np shares edges with 4 Cu and 2 Np, and corners with 2 Cu. That count leaves out Cs.", "Spin–orbit coupling changes the gap by at most a third, and on average narrows the direct gaps by under a third of the least one, so the bands are taken not to be inverted by it. Its band edges weren't searched for again with spin–orbit coupling, so its gap with that may be too wide.", "In r²SCAN+rVV10, a gap as narrow as this crystal's is often half the real one, or less."]}, "run_times": {"relaxation_and_ground_state": ["The learned potential PET-OMat, first guess at the structure, which DFT may not use (9 atoms): 7 s on 4 vCPUs (AMD EPYC).", "r²SCAN+rVV10 single point, 3 runs (9 atoms, spin-polarised): from 1.9 min (36 k-points) to 2.4 min (48 k-points, light settings) on 4 vCPUs (Intel Xeon), summing to 6.3 min.", "r²SCAN+rVV10 single point, 12 runs (spin-polarised): from 23 s (9 atoms, 72 k-points, light settings) to 7.4 min (36 atoms, 48 k-points) on 16 vCPUs, summing to 27 min.", "r²SCAN+rVV10 relaxation, 2 runs (spin-polarised): 6.1 min (9 atoms, 80 k-points, 7 steps) and 10 min (18 atoms, 72 k-points, 4 steps) on 16 vCPUs (Intel Xeon).", "r²SCAN+rVV10 single point with band energies, 4 runs (36 atoms, spin-polarised): from 4.4 min (12 k-points, bands at 12 k-points) to 18 min (48 k-points, bands at 103 k-points) on 16 vCPUs (Intel Xeon), summing to 46 min.", "r²SCAN+rVV10+SOC single point with band energies (36 atoms, 12 k-points, bands at 12 k-points): 80 min on 16 vCPUs (Intel Xeon).", "Together these used 46 vCPU-hours."]}}